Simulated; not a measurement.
{"formula": "SrAl2GeO6", "space_group": "C2/c", "property": "point defect", "of": {"defect": "interstitial O"}, "method": {"name": "r²SCAN supercell at one k-point, searched from several starting structures in PBEsol, relaxed in VASP, given its energies by single points in our DFT code, corrected for its size, and set against HSE06's band edges", "program": "VASP 6.6.1 for the supercells' structures, with our DFT code for their energies, our DFT code for the band edges and the permittivity, and pydefect 0.10.1 for the correction", "known_error": "This sort of defect wasn't checked systematically, but donors' levels deeper than 0.1 eV were 0.4 eV from measured ones on average, and anion vacancies' 0.6 eV; formation energies were 0.5 eV off for Schottky and Frenkel pairs, nearly all in halides, and a like calculation of neutral oxygen vacancies was 0.8 eV off. All those tests but the oxygen vacancies' had VASP's energies for the supercells, and not our DFT code's. The cells weren't relaxed again in our DFT code, which would usually change the energies only slightly. A capture's relaxation and emission peak are more sensitive to that."}, "notes": ["Charges from +2 to −2 were calculated, in a supercell of 80 atoms whose images lie 10.2 Å apart. There, at one mean-value k-point, away from Γ, VASP relaxed 16 defect structures with PBEsol, and then, with r²SCAN, the best at each charge that the defect held. A relaxation stops, often at its first step in the second functional, once it is predicted to gain under 4 meV more in the first or 8 meV in the second, and that gain is counted. One that runs out of steps may have up to 50 meV left. The size correction (after Kumagai and Oba) uses a static permittivity of 6.3 to 8.3 by axis.", "The remaining notes are on the crystal's structure and ground state.", "The gap in r²SCAN is typically 20 to 30% too narrow, by our tests."], "caution": "Some of these results are doubtful; see the notes after them.", "structure": {"cell": {"a": 9.625, "b": 10.931, "c": 5.618, "beta": 110.07}, "sites": [["Sr", "4e", 0, 0.1542, 0.25], ["Al", "8f", 0.2362, 0.08, 0.8419], ["Ge", "4e", 0, 0.6947, 0.25], ["O", "8f", 0.0779, 0.3739, 0.0439], ["O", "8f", 0.1354, 0.2117, 0.698], ["O", "8f", 0.179, 0.0229, 0.0849]], "relaxed_in": "r²SCAN", "starting_structure": "a calculated one from the Alexandria database"}, "values": {"host_band_gap_eV": 5.61, "stable_charges": [2, 1, 0, -2], "transition_levels": [{"charges": "+2/+1", "above_valence_band_eV": 0.22, "below_conduction_band_eV": 5.39}, {"charges": "+1/0", "above_valence_band_eV": 0.78, "below_conduction_band_eV": 4.83}, {"charges": "0/-2", "above_valence_band_eV": 2.83, "below_conduction_band_eV": 2.78}], "formation_energy_with_fermi_level_at_valence_band_top_eV": {"+2": 1.4, "+1": 1.62, "0": 2.4, "-1": 5.58, "-2": 8.06}, "formation_energy_with_fermi_level_in_mid_gap_eV": 2.4, "growth_for_these_energies": {"favours_the_defect": "most", "chemical_potentials_from_elements_at_0_K_eV": {"O": -1.1}, "in_equilibrium_with": ["the phases into which the crystal would decompose, in its place", "O₂ gas at 1000 K and 1 bar"]}, "opposite_growth": {"chemical_potentials_from_elements_at_0_K_eV": {"O": -2.86}, "in_equilibrium_with": ["the phases into which the crystal would decompose, in its place", "elemental Ge", "solid SrAl₁₂O₁₉ from the Materials Project", "solid Sr₂Al₂GeO₇ (structure by analogy)", "solid Sr₃Al₂Ge₄O₁₄ from our own calculations"], "adds_to_formation_energy_eV": 1.76}, "unpaired_electrons": {"+2": 0, "+1": 1, "0": 0, "-2": 0}, "capture_of_a_carrier": {"charge_before": -1, "captures": "electron", "zero_phonon_line_eV": 3.13, "relaxation_energy_eV": 2.59, "mean_phonon_energy_meV": null, "huang_rhys_factor": null, "classical_barrier_to_nonradiative_capture_eV": null, "emission_peak_if_radiative_eV": null, "emission_width_at_300_K_eV": null}}, "ground_state": {"method": "r²SCAN", "program": "our DFT code", "energy_above_hull_meV_per_atom": 60, "magnetic_order": "none"}, "notes_on_the_results": {"notes": ["Aligned by the mean electrostatic potential, HSE06's valence-band top lies 0.83 eV below r²SCAN's, and its conduction-band bottom 0.29 eV above r²SCAN's, whose gap is 4.49 eV with the supercell's settings. Unless it is said below, a deep level stays put while those edges move, so its depth changes by that edge's shift.", "The formation energies and levels are from single points in our DFT code with r²SCAN, at the same k-point, on the structures that VASP relaxed: the perfect cell's and the defect's at charges of +2, +1, 0, −1 and −2. The elements' energies are our DFT code's too, as the chemical potentials are. The structures, the spins, the orbitals that decide which states count and the relaxation that follows a capture are VASP's. So are r²SCAN's own gap and band edges above, and the energy by which the perfect crystal traps a carrier, which therefore compares only roughly with the energies here.", "The level (0/−2) takes more than one electron at once (negative U), and there the charge −1 lies 0.35 eV higher.", "At a charge of −2, it has 1 Ge at 1.85 Å, 2 Al at 2.00 Å and 3 Sr at 2.64 to 2.75 Å. At a charge of 0, it has 1 O at 1.51 Å and 1 Al at 1.79 Å, and one O atom has moved 0.8 Å away from it. At a charge of +1, with one unpaired electron and 68% of the atoms' spin on two O, it has 1 O at 1.40 Å. At a charge of +2, it has 2 O at 1.46 to 1.52 Å.", "These energies put the crystal 60 meV per atom above its competing phases of other formulas, so it is taken as level with them, which narrows the chemical potentials' range or fixes them. From its element at 0 K, whatever else that would form, it costs 1.10 eV less.", "At a charge of −1 the defect can capture an electron from the conduction-band bottom, which frees 3.13 eV. The atoms then move, and give 2.59 eV to phonons, so the emission peaks at 0.54 eV. Of that relaxation, 0.53 eV is the correction for the cell's size, mostly for the ions' polarisation beyond it. The motion and its forces are only those within the cell. By the forces that set off that motion, the phonons' mean energy is 62 meV, and so the Huang–Rhys factor is 42. That makes the band 0.94 eV wide at half its height in the cold, and 1.03 eV at 300 K. The two states' parabolas cross 0.03 eV up, which is the classical barrier to capture without light. Any error in HSE06's gap passes into these energies. This capture is at the level (−1/−2), 2.49 eV above the valence-band top and 3.13 eV below the conduction-band bottom. That isn't among the levels above, since the state at a charge of −1 misses being stable by 0.35 eV where it comes nearest. In that state, with one unpaired electron and 90% of the atoms' spin on two O, it has 2 Al at 1.81 to 1.88 Å, 1 Ge at 2.04 Å and 1 O at 2.07 Å. The atoms' path between the two charges isn't known, so the phonons' energy, the Huang–Rhys factor and the barrier can't be trusted. By these energies so much of what the capture frees goes to phonons that it would hardly give light, so its peak and width are only for information. The electron is taken from its band's edge, though by this method it first traps itself in this crystal, by 0.81 eV, which would lower the zero-phonon line by as much. In our tests in GaN, this method's emission peaks were 0.15 to 0.9 eV too low.", "That near the valence-band top, and at so high a charge, (+2/+1) may not lie in the gap at all, given the error of the correction for the cell's size.", "O₂ is taken as no richer than at 1000 K and 1 bar, and all else is at 0 K. With the Fermi level less than 1.58 eV below the conduction-band bottom its energy is below zero, so it would form until it had pushed the Fermi level back. No growth is in equilibrium with so unstable a crystal. Its own atoms' chemical potentials are on average 0.06 eV higher than those that are used, and one element's may be many times that, which would shift the formation energies, but not the levels.", "The level (+2/+1) lies inside r²SCAN's own valence band, and would leave the gap if it moved with that edge to HSE06's. The level (+1/0) lies inside r²SCAN's own valence band, and would leave the gap if it moved with that edge to HSE06's. By this method, the last hole at a charge of +2 and +1 is bound hardly more deeply, if at all, than one that traps itself in the perfect crystal, which gains 0.72 eV with its self-interaction avoided. So it may belong or pass to the host, and those charges may not be stable. Each charge's spin was chosen at a k-point that splits degenerate levels, and in PBEsol unless another came close there, so a higher one may be the true one. Only its likeliest places were calculated, so a lower one may have been missed. Only the nearest neighbours are listed, so longer bonds may be left out. HSE06 often makes so wide a gap too narrow, by a few tenths of an eV or, in the widest, by over 2 eV, so levels may lie further from one edge or both than is given, and one just inside the true gap may be missed. The edges' error also passes into the formation energies of charged states, and of those with a shallow or localised carrier."]}, "run_times": {"this_property": ["Our DFT code, r²SCAN single point (20 atoms, 36 k-points): 25 s on 4 vCPUs (Intel Xeon).", "Our DFT code, HSE06 single point (20 atoms, 24 k-points): 62 s on 16 vCPUs (Intel Xeon).", "Our DFT code, r²SCAN single point with band energies (20 atoms, 75 k-points, bands at 4 k-points): 32 s on 4 vCPUs (Intel Xeon).", "Our DFT code, r²SCAN DFPT Γ-point phonons, permittivity and Born charges with their ground state (20 atoms, 36 k-points, further k-points of its own for the field's response): 82 s on 16 vCPUs (Intel Xeon).", "pydefect, finite-size charge corrections, 18 runs: 2 to 3 s each on 4 vCPUs, summing to 39 s.", "Our DFT code, r²SCAN single point, 6 runs (1 k-point): from 13 s (80 atoms) to 2.9 min (81 atoms, charged cell) on 4 vCPUs (Intel Xeon), summing to 5.3 min.", "Its runs, timed or not, include those on the perfect crystal, and any on an element, but not those behind its hull of competing phases."]}}